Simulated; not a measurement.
{"formula": "Cu3Ag2In8", "space_group": "Cmmm", "property": "electric field gradients and quadrupole couplings", "method": {"name": "r²SCAN", "program": "dft", "known_error": "In our tests on 74 crystals, 83 quadrupole couplings of various elements lay typically 10% from the measured ones, and within 25% four times in five, though small ones can be far off."}, "notes": ["The gradients are for atoms at rest. Vzz is the tensor's principal value of largest size. A coupling is the size of eQVzz/h, for the isotope's tabulated quadrupole moment Q (Stone, IAEA, INDC(NDS)-0833, 2021). A site's number counts its element's sites in the structure's order.", "Spin–orbit coupling is left out, which can move the gradients at and beside In. In our tests it moved some heavy elements' by next to nothing, and Bi's in Bi₂Se₃ by over half."], "caution": "Some of these results are doubtful; see the notes after them.", "values": {"sites": {"Cu1": {"Vzz_1e21_V_per_m2": 0.67, "asymmetry": 0.28, "Vzz_axis": "along b", "isotope": "63Cu", "quadrupole_coupling_size_MHz": 3.54, "highest_NQR_line_MHz": 1.8}, "Cu2": {"Vzz_1e21_V_per_m2": -0.68, "asymmetry": 0.05, "Vzz_axis": "along b", "isotope": "63Cu", "quadrupole_coupling_size_MHz": 3.64, "highest_NQR_line_MHz": 1.82}, "Ag": {"Vzz_1e21_V_per_m2": null}, "In1": {"Vzz_1e21_V_per_m2": -2.98, "asymmetry": 0.88, "isotope": "115In", "quadrupole_coupling_size_MHz": 55.7, "highest_NQR_line_MHz": 8.66}, "In2": {"Vzz_1e21_V_per_m2": -2.65, "asymmetry": 0.68, "isotope": "115In", "quadrupole_coupling_size_MHz": 49.4, "highest_NQR_line_MHz": 7.92}, "In3": {"Vzz_1e21_V_per_m2": -4.26, "asymmetry": 0.99, "isotope": "115In", "quadrupole_coupling_size_MHz": 79.5, "highest_NQR_line_MHz": 12.1}}}, "structure": {"cell": {"a": 9.059, "b": 13.321, "c": 4.545}, "sites": [["Cu", "2a", 0, 0, 0], ["Cu", "4h", 0.247, 0, 0.5], ["Ag", "4i", 0, 0.2513, 0], ["In", "4j", 0, 0.1247, 0.5], ["In", "4j", 0, 0.3838, 0.5], ["In", "8p", 0.2448, 0.3801, 0]], "relaxed_in": "r²SCAN", "starting_structure": "a calculated one from the Alexandria database"}, "ground_state": {"method": "r²SCAN", "program": "dft", "energy_above_hull_meV_per_atom": 73, "magnetic_order": "none"}, "notes_on_the_results": {"notes": ["In 10²¹ V/m², Vzz comes out as +0.5 (asymmetry 0.31) at Ag. That isn't given as a value, since it changes much with the k-points.", "At Cu1, a coarser mesh of k-points changes the gradient by 17%.", "At Cu2, a coarser mesh of k-points changes the gradient by 12%.", "By Löwdin's projections, Cu1's d orbitals hold 9.78 electrons, and dxy + dx²−y² − (dxz + dyz)/2 − dz² is −0.01, with z along the axis of Vzz; Cu2's d orbitals hold 9.74 electrons, and dxy + dx²−y² − (dxz + dyz)/2 − dz² is 0.00, with z along the axis of Vzz. These counts move charge from anions to cations, so they compare only between sites with like neighbours, and to about 0.03 electron. A positive imbalance makes Vzz more positive, but uneven p orbitals, which aren't counted, often outweigh it.", "At In1, In2 and In3, a coarser mesh of k-points may change the gradient by up to a quarter, or by 0.04 × 10²¹ V/m² where it is small.", "Where the asymmetry is near 1, Vzz's sign and axis say little.", "The remaining notes are on the crystal's structure and ground state.", "The crystal's relaxation began in space group P2/m with 13 atoms in the primitive cell, and ended within 0.03 Å of the higher symmetry of space group Cmmm."]}, "run_times": {"this_property": ["r²SCAN single point with electric field gradients, 2 runs (13 atoms): 21 s (324 k-points) and 36 s (686 k-points) on 16 vCPUs (Intel Xeon).", "r²SCAN single point (13 atoms, 324 k-points): 46 s on 16 vCPUs (Intel Xeon).", "Together these used 27 vCPU-minutes."]}}